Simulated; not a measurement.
{"material": "amorphous Al₂Hf₂O₇ on AlGaAs₂", "family": "amorphous insulators on silicon, germanium and other cubic channels", "design": {"channel": "AlGaAs2", "host": "Hf", "guest": "Al", "share": 0.5, "nitrogen": 0}, "what": "one periodic stack of amorphous Al₂Hf₂O₇ and AlGaAs₂(001), with two interfaces", "formula": "Al50Ga24Hf26As40O103", "method": "A stack is periodic, with two abrupt interfaces on AlGaAs₂(001), and has no native oxide, interlayer, hydrogen or fixed charge. Both of the channel's faces end in Al and Ga. The insulator has just enough extra anions to take the electrons of the faces' cut bonds. The channel is an unstrained, ordered cell of eight atoms, and not a random alloy. The insulator was melted and quenched between the faces by the learned potential PET-MAD, with every mass set to 25 u, under restraints that keep the channel whole, its back bonds free of anions, the anions apart and the film unpolarised. Then r²SCAN relaxed it for up to about eight steps at one k-point, with the channel's inner planes held, and lined up the two sides by the potentials at their atoms. The insulator's edges are medians over 6 cells of the glass alone, which PET-MAD quenched and r²SCAN relaxed. They are from PBE0 with 1/ε∞ of exact exchange, in one snapshot of PET-MAD's zero-point and 300 K vibrations. The channel's edges are HSE06's at r²SCAN's lattice, with the valence edge raised as spin–orbit coupling raises r²SCAN's. The code is our DFT code, but for the channel's lattice and spin–orbit shift and the glass's ε∞, which are VASP's.", "check_against_measurements": {"summary": "This method failed its check, against internal photoemission from one group on 12 channels and photoemission from seven groups on silicon. Between channels, a change in the insulator's conduction edge over the channel's valence edge was 0.68 eV off (root mean square), where 0.5 was allowed and predicting no change gives 0.70. A change of insulator was 0.69 eV off for electrons, against 0.64, and 0.87 for holes, against 0.92. Without silica, both were about twice as far off as predicting no change. Against internal photoemission, the conduction edges of insulators other than silica lay 0.5 eV too low on silicon, on average, and 0.5 eV too high on germanium. Barriers for holes were 0.7 eV too high on average, and Al₂O₃'s and HfO₂'s on silicon 0.9 to 2.3 eV too high. Nine of the alloy channels weren't compared, SiGe among them. The channel's gap, which the barrier for electrons subtracts, is unchecked, as are the density, the permittivity and the bonds.", "properties": {}}, "caveats": ["The potential feels no long-range field, and it sets where the ions near the interface end up, and so the interface's dipole. Melting eight pairs again in r²SCAN moved their mean barriers by up to 0.7 eV, and the standard errors leave that out.", "A stack has a gap if r²SCAN gives it over 0.3 eV at its one k-point. The others are averaged in, and the mean is unsound if they are the majority.", "By our own rule, a cell is partly crystallised if its cations' strongest Bragg peak is over half a perfect crystal's. Glassy ones have 0.15 to 0.4 of it, and some lie between.", "The hybrid's gaps of these glasses can miss those of real films by about 2 eV either way. Silica's is 9.9 eV against a measured 8.9 (Afanas'ev and Stesmans, 2000)."], "this_stack": {"electron_barrier_ev": 1.058, "hole_barrier_ev": 3.849, "r2scan_gap_at_one_k_point_ev": 2.081}, "mean_of_all_stacks": {"electron_barrier_ev": 1.579, "hole_barrier_ev": 3.327, "percent_with_a_gap": 100.0}, "partly_crystallised": false, "strongest_bragg_peak_of_the_cations": 0.271, "mean_atom_of_the_channel_faces": {"bonds_to_insulator_anions": 2.125, "bonds_to_insulator_cations": 0.125, "bonds_along_the_face": 0.0, "share_with_under_four_bonds": 0.062}, "largest_force_left_ev_angstrom": 0.127, "quench_ps": 13.8, "structure_from_learned_potential": {"lattice_angstrom": [[11.347, 0.0, 0.0], [0.0, 11.347, 0.0], [0.0, 0.0, 31.63]], "sites_fractional": [["Al", 0.9925, 0.0151, 0.4607], ["Ga", 0.2274, 0.2086, 0.443], ["Al", 0.9744, 0.4486, 0.4578], ["Ga", 0.2355, 0.7481, 0.436], ["Al", 0.539, 0.0218, 0.4562], ["Ga", 0.7376, 0.2556, 0.4414], ["Al", 0.4878, 0.5312, 0.4572], ["Ga", 0.7771, 0.7774, 0.4428], ["As", 0.121, 0.3681, 0.4069], ["As", 0.3858, 0.1127, 0.406], ["As", 0.1114, 0.8908, 0.4038], ["As", 0.3707, 0.6222, 0.4002], ["As", 0.6075, 0.3922, 0.4059], ["As", 0.877, 0.127, 0.4052], ["As", 0.6292, 0.8839, 0.4026], ["As", 0.8887, 0.6173, 0.4102], ["Al", 0.9973, 0.2495, 0.359], ["Ga", 0.2514, 0.998, 0.3592], ["Al", 0.0004, 0.7494, 0.3605], ["Ga", 0.2455, 0.4962, 0.3585], ["Al", 0.4986, 0.2531, 0.3608], ["Ga", 0.7548, 0.0033, 0.3585], ["Al", 0.502, 0.7526, 0.3592], ["Ga", 0.7497, 0.5019, 0.3621], ["As", 0.1246, 0.125, 0.3139], ["As", 0.3754, 0.375, 0.3139], ["As", 0.1246, 0.625, 0.3139], ["As", 0.3754, 0.875, 0.3139], ["As", 0.6246, 0.125, 0.3139], ["As", 0.8754, 0.375, 0.3139], ["As", 0.6246, 0.625, 0.3139], ["As", 0.8754, 0.875, 0.3139], ["Al", 0.0, 0.0, 0.2691], ["Ga", 0.25, 0.25, 0.2691], ["Al", 0.0, 0.5, 0.2691], ["Ga", 0.25, 0.75, 0.2691], ["Al", 0.5, 0.0, 0.2691], ["Ga", 0.75, 0.25, 0.2691], ["Al", 0.5, 0.5, 0.2691], ["Ga", 0.75, 0.75, 0.2691], ["As", 0.1246, 0.375, 0.2242], ["As", 0.3754, 0.125, 0.2242], ["As", 0.1246, 0.875, 0.2242], ["As", 0.3754, 0.625, 0.2242], ["As", 0.6246, 0.375, 0.2242], ["As", 0.8754, 0.125, 0.2242], ["As", 0.6246, 0.875, 0.2242], ["As", 0.8754, 0.625, 0.2242], ["Al", 0.0, 0.25, 0.1794], ["Ga", 0.25, 0.0, 0.1794], ["Al", 0.0, 0.75, 0.1794], ["Ga", 0.25, 0.5, 0.1794], ["Al", 0.5, 0.25, 0.1794], ["Ga", 0.75, 0.0, 0.1794], ["Al", 0.5, 0.75, 0.1794], ["Ga", 0.75, 0.5, 0.1794], ["As", 0.1246, 0.125, 0.1345], ["As", 0.3754, 0.375, 0.1345], ["As", 0.1246, 0.625, 0.1345], ["As", 0.3754, 0.875, 0.1345], ["As", 0.6246, 0.125, 0.1345], ["As", 0.8754, 0.375, 0.1345], ["As", 0.6246, 0.625, 0.1345], ["As", 0.8754, 0.875, 0.1345], ["Al", 0.9986, 0.0015, 0.0861], ["Ga", 0.2526, 0.2436, 0.0904], ["Al", 0.9977, 0.5009, 0.0894], ["Ga", 0.2518, 0.7471, 0.0867], ["Al", 0.4985, 0.0002, 0.0918], ["Ga", 0.7535, 0.2511, 0.0881], ["Al", 0.5019, 0.4948, 0.0876], ["Ga", 0.7521, 0.7521, 0.091], ["As", 0.1134, 0.3625, 0.0456], ["As", 0.3939, 0.1375, 0.0489], ["As", 0.1257, 0.8783, 0.0394], ["As", 0.3842, 0.622, 0.0424], ["As", 0.6271, 0.3658, 0.0409], ["As", 0.8717, 0.1283, 0.0387], ["As", 0.6168, 0.8659, 0.0495], ["As", 0.8816, 0.637, 0.044], ["Al", 0.998, 0.2539, 0.9901], ["Ga", 0.2919, 0.9902, 0.0087], ["Al", 0.0326, 0.7222, 0.9945], ["Ga", 0.2447, 0.4903, 0.0075], ["Al", 0.5476, 0.2269, 0.9831], ["Ga", 0.7179, 0.0019, 0.005], ["Al", 0.5062, 0.7581, 0.9938], ["Ga", 0.7229, 0.5353, 0.0083], ["Hf", 0.0589, 0.5593, 0.8133], ["Al", 0.6017, 0.7578, 0.822], ["O", 0.0997, 0.3337, 0.7344], ["O", 0.6338, 0.6382, 0.7878], ["O", 0.7717, 0.5204, 0.9511], ["O", 0.7552, 0.8477, 0.5871], ["O", 0.6925, 0.3837, 0.7969], ["Hf", 0.6127, 0.9827, 0.7802], ["Al", 0.4516, 0.7284, 0.5968], ["O", 0.28, 0.0752, 0.5604], ["Hf", 0.8898, 0.4872, 0.6286], ["Al", 0.0557, 0.906, 0.6728], ["O", 0.7244, 0.1627, 0.6693], ["O", 0.1488, 0.6193, 0.9897], ["Al", 0.0211, 0.7575, 0.586], ["O", 0.6973, 0.5642, 0.6124], ["Hf", 0.6502, 0.6464, 0.9204], ["Al", 0.1947, 0.6675, 0.719], ["O", 0.5759, 0.07, 0.9778], ["O", 0.7697, 0.3701, 0.6533], ["O", 0.1865, 0.611, 0.6674], ["O", 0.8525, 0.1147, 0.6008], ["Al", 0.061, 0.929, 0.8385], ["O", 0.966, 0.1573, 0.7804], ["Hf", 0.567, 0.5295, 0.6507], ["O", 0.6022, 0.6311, 0.9832], ["Al", 0.8413, 0.3887, 0.5242], ["Al", 0.093, 0.3784, 0.5574], ["O", 0.2803, 0.5174, 0.7393], ["Hf", 0.4496, 0.8337, 0.702], ["O", 0.7906, 0.236, 0.5238], ["O", 0.4351, 0.1617, 0.8941], ["O", 0.6081, 0.8353, 0.7386], ["Al", 0.3613, 0.3441, 0.525], ["Al", 0.8651, 0.7929, 0.8022], ["O", 0.6957, 0.0234, 0.5392], ["O", 0.5513, 0.6884, 0.6812], ["O", 0.9547, 0.424, 0.7896], ["O", 0.2581, 0.1666, 0.7957], ["O", 0.2475, 0.6392, 0.8164], ["O", 0.4221, 0.3051, 0.9706], ["Al", 0.4229, 0.1376, 0.5797], ["O", 0.0625, 0.2218, 0.5529], ["O", 0.6344, 0.0036, 0.8934], ["O", 0.8419, 0.3719, 0.4652], ["O", 0.1131, 0.1982, 0.9574], ["Al", 0.9129, 0.164, 0.5525], ["O", 0.7352, 0.9288, 0.6574], ["Hf", 0.7521, 0.6649, 0.5592], ["O", 0.7246, 0.8559, 0.8181], ["O", 0.3692, 0.9373, 0.8822], ["O", 0.0653, 0.7796, 0.7048], ["O", 0.4128, 0.833, 0.639], ["O", 0.8333, 0.3039, 0.7367], ["O", 0.8825, 0.8967, 0.4636], ["Hf", 0.8022, 0.9299, 0.9038], ["Al", 0.7711, 0.2453, 0.6179], ["O", 0.1834, 0.4204, 0.8126], ["O", 0.8469, 0.7155, 0.7552], ["O", 0.4789, 0.0999, 0.8167], ["Hf", 0.4696, 0.9682, 0.9357], ["Hf", 0.0269, 0.1832, 0.8984], ["O", 0.555, 0.8037, 0.9387], ["O", 0.0588, 0.4466, 0.6079], ["O", 0.3345, 0.2678, 0.7167], ["Al", 0.7943, 0.0368, 0.6896], ["O", 0.7698, 0.5232, 0.5282], ["O", 0.5005, 0.9176, 0.493], ["O", 0.2182, 0.2327, 0.8817], ["O", 0.4245, 0.4451, 0.4938], ["O", 0.2583, 0.2526, 0.4992], ["O", 0.1096, 0.0658, 0.8568], ["O", 0.5695, 0.2174, 0.7431], ["Hf", 0.688, 0.6771, 0.7258], ["O", 0.9826, 0.28, 0.8481], ["O", 0.5367, 0.6643, 0.4729], ["Hf", 0.1057, 0.2651, 0.7996], ["Al", 0.9526, 0.672, 0.7152], ["Al", 0.9237, 0.0254, 0.7566], ["O", 0.485, 0.8511, 0.8118], ["Hf", 0.8324, 0.9078, 0.5256], ["O", 0.6427, 0.1947, 0.5895], ["O", 0.3153, 0.0675, 0.9547], ["O", 0.0519, 0.5733, 0.8797], ["O", 0.3974, 0.8757, 0.9855], ["Al", 0.6411, 0.1769, 0.5301], ["O", 0.7054, 0.1174, 0.8142], ["O", 0.6364, 0.2545, 0.936], ["O", 0.9612, 0.8608, 0.8737], ["O", 0.2036, 0.8805, 0.8271], ["O", 0.8185, 0.7094, 0.6807], ["O", 0.6217, 0.1503, 0.473], ["O", 0.7183, 0.7783, 0.5022], ["Al", 0.8246, 0.8071, 0.6371], ["Hf", 0.4137, 0.1579, 0.7575], ["O", 0.0697, 0.616, 0.7532], ["O", 0.003, 0.4319, 0.5145], ["O", 0.9647, 0.9144, 0.7928], ["O", 0.4736, 0.2337, 0.5399], ["O", 0.7916, 0.7348, 0.9014], ["O", 0.3767, 0.1741, 0.6294], ["O", 0.9252, 0.7663, 0.5413], ["Al", 0.3052, 0.5086, 0.7945], ["O", 0.5536, 0.6695, 0.8636], ["Al", 0.176, 0.1409, 0.5253], ["O", 0.2352, 0.4395, 0.9474], ["O", 0.0185, 0.7169, 0.939], ["O", 0.8932, 0.0764, 0.8988], ["Hf", 0.3047, 0.0893, 0.8546], ["O", 0.4183, 0.5828, 0.6162], ["O", 0.5236, 0.3603, 0.6647], ["O", 0.8975, 0.6541, 0.6054], ["O", 0.7677, 0.0179, 0.7447], ["O", 0.2068, 0.7157, 0.4894], ["O", 0.6521, 0.4825, 0.8867], ["O", 0.3458, 0.7889, 0.5637], ["O", 0.5706, 0.7227, 0.5608], ["O", 0.9404, 0.5129, 0.6937], ["O", 0.972, 0.8534, 0.6294], ["O", 0.7501, 0.274, 0.8666], ["Al", 0.2325, 0.3909, 0.7123], ["Hf", 0.3321, 0.7822, 0.8465], ["Hf", 0.6766, 0.3177, 0.7075], ["Hf", 0.2881, 0.2445, 0.9409], ["O", 0.4593, 0.0011, 0.7355], ["O", 0.7988, 0.9246, 0.963], ["Hf", 0.1706, 0.5977, 0.9258], ["Hf", 0.5958, 0.4997, 0.8261], ["O", 0.4367, 0.4532, 0.8127], ["O", 0.9251, 0.6755, 0.8311], ["O", 0.3177, 0.7609, 0.7271], ["Hf", 0.6054, 0.1582, 0.8687], ["Al", 0.2124, 0.7487, 0.5409], ["O", 0.1392, 0.8675, 0.5688], ["Al", 0.3857, 0.2891, 0.6622], ["Hf", 0.2831, 0.9332, 0.6019], ["O", 0.2699, 0.3936, 0.6578], ["O", 0.9464, 0.0438, 0.5179], ["Hf", 0.2269, 0.5295, 0.6166], ["O", 0.9526, 0.0065, 0.7008], ["O", 0.8625, 0.353, 0.5831], ["O", 0.2506, 0.4033, 0.5622], ["Hf", 0.7607, 0.363, 0.9216], ["O", 0.1417, 0.6504, 0.5769], ["O", 0.287, 0.7004, 0.9004], ["O", 0.9178, 0.2982, 0.9435], ["Al", 0.947, 0.7056, 0.8883], ["Hf", 0.822, 0.2673, 0.8069], ["O", 0.4944, 0.0021, 0.5915], ["Al", 0.956, 0.4017, 0.7331], ["O", 0.1289, 0.0916, 0.4739], ["Hf", 0.667, 0.0141, 0.602], ["Al", 0.5555, 0.7799, 0.5065], ["O", 0.6569, 0.5034, 0.7096], ["O", 0.1897, 0.9539, 0.6527]]}, "structure_after_r2scan": {"lattice_angstrom": [[11.347, 0.0, 0.0], [0.0, 11.347, 0.0], [0.0, 0.0, 31.63]], "sites_fractional": [["Al", 0.9921, 0.0143, 0.4593], ["Ga", 0.2263, 0.2094, 0.4423], ["Al", 0.9743, 0.4507, 0.4572], ["Ga", 0.2349, 0.7475, 0.4361], ["Al", 0.5378, 0.0231, 0.4557], ["Ga", 0.738, 0.2573, 0.4409], ["Al", 0.4869, 0.5318, 0.4563], ["Ga", 0.7763, 0.7769, 0.4419], ["As", 0.1208, 0.3686, 0.407], ["As", 0.3851, 0.1143, 0.406], ["As", 0.1122, 0.8899, 0.4038], ["As", 0.3695, 0.6225, 0.4], ["As", 0.6077, 0.3931, 0.406], ["As", 0.8756, 0.1282, 0.4052], ["As", 0.6282, 0.884, 0.4026], ["As", 0.8878, 0.6175, 0.4098], ["Al", 0.9974, 0.2498, 0.3589], ["Ga", 0.252, 0.9984, 0.359], ["Al", 0.0004, 0.749, 0.3601], ["Ga", 0.2451, 0.4957, 0.3581], ["Al", 0.4989, 0.2536, 0.3605], ["Ga", 0.7546, 0.0032, 0.3583], ["Al", 0.5012, 0.7525, 0.359], ["Ga", 0.7497, 0.5015, 0.3615], ["As", 0.1246, 0.125, 0.3139], ["As", 0.3754, 0.375, 0.3139], ["As", 0.1246, 0.625, 0.3139], ["As", 0.3754, 0.875, 0.3139], ["As", 0.6246, 0.125, 0.3139], ["As", 0.8754, 0.375, 0.3139], ["As", 0.6246, 0.625, 0.3139], ["As", 0.8754, 0.875, 0.3139], ["Al", 0.0, 0.0, 0.2691], ["Ga", 0.25, 0.25, 0.2691], ["Al", 0.0, 0.5, 0.2691], ["Ga", 0.25, 0.75, 0.2691], ["Al", 0.5, 0.0, 0.2691], ["Ga", 0.75, 0.25, 0.2691], ["Al", 0.5, 0.5, 0.2691], ["Ga", 0.75, 0.75, 0.2691], ["As", 0.1246, 0.375, 0.2242], ["As", 0.3754, 0.125, 0.2242], ["As", 0.1246, 0.875, 0.2242], ["As", 0.3754, 0.625, 0.2242], ["As", 0.6246, 0.375, 0.2242], ["As", 0.8754, 0.125, 0.2242], ["As", 0.6246, 0.875, 0.2242], ["As", 0.8754, 0.625, 0.2242], ["Al", 0.0, 0.25, 0.1794], ["Ga", 0.25, 0.0, 0.1794], ["Al", 0.0, 0.75, 0.1794], ["Ga", 0.25, 0.5, 0.1794], ["Al", 0.5, 0.25, 0.1794], ["Ga", 0.75, 0.0, 0.1794], ["Al", 0.5, 0.75, 0.1794], ["Ga", 0.75, 0.5, 0.1794], ["As", 0.1246, 0.125, 0.1345], ["As", 0.3754, 0.375, 0.1345], ["As", 0.1246, 0.625, 0.1345], ["As", 0.3754, 0.875, 0.1345], ["As", 0.6246, 0.125, 0.1345], ["As", 0.8754, 0.375, 0.1345], ["As", 0.6246, 0.625, 0.1345], ["As", 0.8754, 0.875, 0.1345], ["Al", 0.9994, 0.001, 0.0862], ["Ga", 0.2537, 0.243, 0.0905], ["Al", 0.9979, 0.5004, 0.0893], ["Ga", 0.2519, 0.7475, 0.0871], ["Al", 0.4988, 0.0002, 0.0914], ["Ga", 0.7538, 0.2507, 0.0885], ["Al", 0.5023, 0.4949, 0.0877], ["Ga", 0.7525, 0.7513, 0.0911], ["As", 0.1137, 0.3613, 0.0453], ["As", 0.3948, 0.1382, 0.0475], ["As", 0.127, 0.8778, 0.0389], ["As", 0.3856, 0.6243, 0.0422], ["As", 0.6275, 0.3648, 0.0406], ["As", 0.8725, 0.1291, 0.0387], ["As", 0.6172, 0.8651, 0.049], ["As", 0.8817, 0.6363, 0.0436], ["Al", 0.999, 0.2531, 0.9901], ["Ga", 0.2936, 0.9886, 0.0076], ["Al", 0.0332, 0.721, 0.9952], ["Ga", 0.2456, 0.4915, 0.0086], ["Al", 0.5489, 0.2259, 0.9829], ["Ga", 0.7198, 0.0022, 0.0053], ["Al", 0.5084, 0.759, 0.9925], ["Ga", 0.7229, 0.535, 0.008], ["Hf", 0.065, 0.5593, 0.8136], ["Al", 0.6003, 0.7545, 0.8213], ["O", 0.1007, 0.3332, 0.7328], ["O", 0.6329, 0.6352, 0.7869], ["O", 0.7725, 0.5203, 0.9507], ["O", 0.7553, 0.848, 0.5867], ["O", 0.6971, 0.3842, 0.7972], ["Hf", 0.6126, 0.9808, 0.781], ["Al", 0.45, 0.7322, 0.5966], ["O", 0.2783, 0.0763, 0.5602], ["Hf", 0.8903, 0.4872, 0.628], ["Al", 0.0537, 0.9051, 0.6726], ["O", 0.7245, 0.1617, 0.6691], ["O", 0.1513, 0.6207, 0.9906], ["Al", 0.0192, 0.7581, 0.5857], ["O", 0.6957, 0.5631, 0.6127], ["Hf", 0.6508, 0.6438, 0.9199], ["Al", 0.1945, 0.6664, 0.7191], ["O", 0.5778, 0.069, 0.9769], ["O", 0.777, 0.3665, 0.6534], ["O", 0.1855, 0.6056, 0.6681], ["O", 0.8553, 0.1162, 0.6002], ["Al", 0.0613, 0.9256, 0.8397], ["O", 0.967, 0.1559, 0.7791], ["Hf", 0.564, 0.5306, 0.6502], ["O", 0.6021, 0.6305, 0.9823], ["Al", 0.8421, 0.3898, 0.5235], ["Al", 0.0938, 0.3788, 0.5566], ["O", 0.2828, 0.5147, 0.7389], ["Hf", 0.4491, 0.8341, 0.702], ["O", 0.7924, 0.2364, 0.5233], ["O", 0.4426, 0.1604, 0.8935], ["O", 0.6072, 0.8338, 0.7385], ["Al", 0.3617, 0.3433, 0.5241], ["Al", 0.8652, 0.7902, 0.8019], ["O", 0.698, 0.0239, 0.5389], ["O", 0.5493, 0.6885, 0.6811], ["O", 0.9596, 0.4228, 0.7896], ["O", 0.2608, 0.1662, 0.7956], ["O", 0.253, 0.6317, 0.8166], ["O", 0.4263, 0.3068, 0.9688], ["Al", 0.4223, 0.1367, 0.5792], ["O", 0.0619, 0.2227, 0.5519], ["O", 0.6393, 0.0029, 0.8928], ["O", 0.8425, 0.3738, 0.4647], ["O", 0.1139, 0.1951, 0.9579], ["Al", 0.9138, 0.1622, 0.5512], ["O", 0.7341, 0.9286, 0.657], ["Hf", 0.75, 0.6651, 0.5586], ["O", 0.7239, 0.852, 0.8172], ["O", 0.3678, 0.9372, 0.8809], ["O", 0.0653, 0.778, 0.7041], ["O", 0.4105, 0.8348, 0.6391], ["O", 0.8341, 0.3054, 0.7367], ["O", 0.8808, 0.897, 0.4627], ["Hf", 0.8053, 0.9273, 0.9047], ["Al", 0.7734, 0.2453, 0.6169], ["O", 0.1862, 0.4166, 0.8118], ["O", 0.8471, 0.7119, 0.7551], ["O", 0.483, 0.1005, 0.8159], ["Hf", 0.472, 0.9688, 0.9348], ["Hf", 0.0306, 0.18, 0.8983], ["O", 0.5574, 0.8036, 0.9373], ["O", 0.0594, 0.4461, 0.6074], ["O", 0.336, 0.2675, 0.7161], ["Al", 0.7935, 0.0358, 0.6894], ["O", 0.7688, 0.5234, 0.5281], ["O", 0.5002, 0.9195, 0.493], ["O", 0.2235, 0.2334, 0.8825], ["O", 0.4258, 0.4426, 0.4926], ["O", 0.2576, 0.2525, 0.4988], ["O", 0.1175, 0.0602, 0.8582], ["O", 0.5709, 0.2196, 0.7425], ["Hf", 0.6875, 0.6767, 0.7252], ["O", 0.9885, 0.2754, 0.8473], ["O", 0.5339, 0.6643, 0.4738], ["Hf", 0.1075, 0.2637, 0.7981], ["Al", 0.9529, 0.6709, 0.7149], ["Al", 0.9225, 0.0232, 0.7567], ["O", 0.485, 0.85, 0.8115], ["Hf", 0.8326, 0.9068, 0.5245], ["O", 0.6448, 0.1948, 0.5889], ["O", 0.3183, 0.0683, 0.9536], ["O", 0.0535, 0.5709, 0.8798], ["O", 0.3989, 0.8751, 0.9838], ["Al", 0.6426, 0.1766, 0.5295], ["O", 0.7091, 0.1173, 0.8141], ["O", 0.64, 0.2524, 0.9355], ["O", 0.9638, 0.859, 0.8756], ["O", 0.1953, 0.8613, 0.8274], ["O", 0.8179, 0.7101, 0.6804], ["O", 0.6216, 0.1508, 0.4729], ["O", 0.7173, 0.778, 0.5018], ["Al", 0.8231, 0.8067, 0.6366], ["Hf", 0.4164, 0.1581, 0.7571], ["O", 0.0716, 0.6161, 0.7534], ["O", 0.0036, 0.433, 0.5141], ["O", 0.9623, 0.9142, 0.7939], ["O", 0.4733, 0.2338, 0.54], ["O", 0.7921, 0.7325, 0.9008], ["O", 0.3772, 0.1704, 0.6295], ["O", 0.9252, 0.7659, 0.5408], ["Al", 0.309, 0.5022, 0.7939], ["O", 0.5519, 0.6661, 0.8627], ["Al", 0.1747, 0.1406, 0.5242], ["O", 0.2329, 0.4374, 0.948], ["O", 0.0179, 0.7112, 0.9396], ["O", 0.8963, 0.0745, 0.8979], ["Hf", 0.311, 0.0929, 0.8551], ["O", 0.4158, 0.586, 0.6157], ["O", 0.5248, 0.36, 0.6635], ["O", 0.8956, 0.654, 0.605], ["O", 0.7669, 0.0157, 0.7446], ["O", 0.2048, 0.7148, 0.4895], ["O", 0.6561, 0.4809, 0.8855], ["O", 0.3436, 0.7917, 0.5638], ["O", 0.5691, 0.7252, 0.5609], ["O", 0.9403, 0.5139, 0.6939], ["O", 0.9708, 0.8524, 0.6292], ["O", 0.7569, 0.2749, 0.8666], ["Al", 0.2336, 0.3907, 0.7109], ["Hf", 0.3318, 0.7786, 0.8475], ["Hf", 0.6785, 0.3183, 0.7066], ["Hf", 0.288, 0.2466, 0.942], ["O", 0.4601, 0.0013, 0.7349], ["O", 0.803, 0.9246, 0.9636], ["Hf", 0.1701, 0.5959, 0.927], ["Hf", 0.596, 0.4969, 0.8255], ["O", 0.44, 0.4427, 0.8111], ["O", 0.93, 0.6762, 0.8309], ["O", 0.3176, 0.76, 0.7269], ["Hf", 0.6122, 0.1591, 0.8695], ["Al", 0.2107, 0.7506, 0.5408], ["O", 0.137, 0.8691, 0.5686], ["Al", 0.3873, 0.2868, 0.6618], ["Hf", 0.2802, 0.9354, 0.6018], ["O", 0.2726, 0.3918, 0.6565], ["O", 0.9473, 0.0423, 0.517], ["Hf", 0.2274, 0.5295, 0.6163], ["O", 0.9513, 0.0043, 0.7009], ["O", 0.8607, 0.3566, 0.5824], ["O", 0.2513, 0.4041, 0.5617], ["Hf", 0.7631, 0.3627, 0.9217], ["O", 0.1417, 0.6525, 0.5777], ["O", 0.2883, 0.6969, 0.9013], ["O", 0.9203, 0.2972, 0.943], ["Al", 0.9484, 0.7031, 0.8885], ["Hf", 0.8254, 0.266, 0.8069], ["O", 0.4955, 0.0024, 0.5907], ["Al", 0.9573, 0.4022, 0.7331], ["O", 0.1281, 0.0917, 0.4729], ["Hf", 0.6674, 0.0142, 0.6014], ["Al", 0.5546, 0.7817, 0.5062], ["O", 0.657, 0.5033, 0.7081], ["O", 0.187, 0.9549, 0.6527]]}, "definitions": "The barrier for holes is the channel's valence edge less the insulator's, and that for electrons is the insulator's conduction edge less the channel's. By our own rule, the glass's valence edge passes over one filled level for every 20 anions, which in oxides usually puts it 0.2 to 0.7 eV under the highest, and with nitrogen can put it further. Its conduction edge passes over up to as many empty levels that are spread over fewer than ten atoms.", "run_times": ["r²SCAN and HSE06 on the channel's crystal in our DFT code (8 atoms): 41 s on 16 vCPUs (AMD EPYC).", "melt, quench and vibrations of the glass with PET-MAD, 6 runs (110 atoms): 1,183 to 3,055 s each on 4 vCPUs (AMD EPYC, Intel Xeon).", "r²SCAN relaxation of the glass in our DFT code, 6 runs (110 atoms): 103 to 421 s each on 16 vCPUs (AMD EPYC, Intel Xeon).", "levels of the glass in our DFT code, once with HSE06 and twice with dielectric-dependent PBE0, 6 runs (110 atoms): 289 to 497 s each on 16 vCPUs (AMD EPYC).", "melt and quench of the insulator on the channel with PET-MAD, 10 runs (243 atoms): 685 to 2,517 s each on 16 vCPUs (AMD EPYC, Intel Xeon).", "r²SCAN relaxation of the stack in our DFT code, 10 runs (243 atoms): 217 to 329 s each on 16 vCPUs (AMD EPYC)."]}